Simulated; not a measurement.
{"formula": "SrNpZrO6", "space_group": "P-31c", "property": "refractive index and optical absorption", "method": {"name": "r²SCAN by independent particles, moved to HSE06's gap, without excitons, local fields, phonons or spin–orbit coupling", "program": "dft", "known_error": "We have no test on magnets, and in our tests on 54 other crystals with direct gaps over 1.2 eV, it missed the refractive index measured below the gap by 3% on average."}, "notes": ["In a magnet one shift for all transitions is crude, and those within an ion's own shell, which colour many such crystals, are missing. With Np, spin–orbit coupling could lower the edge by anything from almost nothing to about 1.2 eV, and no value from this spectrum is corrected for that. If p, d or f levels of Np form a band edge, spin–orbit coupling mixes them, which can brighten a weak or forbidden transition, though not one that parity forbids, and can shrink the spread between polarisations. r²SCAN misplaces the f levels of Np, so the transitions from or to them are unreliable.", "Spin–orbit coupling, which is left out, splits a partly filled f shell, and may change the gap and this spectrum markedly.", "The onsets share the error of HSE06's gap. We have no test on such magnets, and in our tests on four magnetic dioxides of actinides HSE06 missed the measured gap by 0.3 eV on average.", "The remaining notes are on the crystal's structure and ground state.", "A partly filled 5f shell has several states in r²SCAN, and a calculation can end in one that is up to 0.1 eV per atom above the lowest, with another gap and another ranking of the magnetic orders.", "The ground state's moments on neptunium are the spins alone, without the orbital moments that spin–orbit coupling brings. The real moments on neptunium, and their order, may be quite different, or they may vanish.", "r²SCAN puts the filled 5f levels of neptunium too high and the empty ones too low, so the real gap may be much wider than r²SCAN's, as it was by 1.5 to 2 eV in our tests of three dioxides.", "With spin–orbit coupling a gap in r²SCAN is usually too narrow, so it needn't be nearer the real one than the gap without.", "r²SCAN can choose the wrong magnetic order, or give one to a crystal that really has none."], "caution": "Some of these results are doubtful; see the notes after them.", "structure": {"cell": {"a": 5.633, "c": 10.291}, "sites": [["Sr", "2b", 0, 0, 0], ["Np", "2c", "1/3", "2/3", 0.25], ["Zr", "2d", "2/3", "1/3", 0.25], ["O", "12i", 0.0054, 0.3733, 0.1447]], "relaxed_in": "r²SCAN", "starting_structure": "a calculated one from the Alexandria database"}, "values": {"refractive_index_at_long_wavelengths": 1.96, "electronic_permittivity": 3.84, "refractive_index_at_589_nm": 2.0, "refractive_index_at_589_nm_by_polarisation": {"across c": 2.07, "along c": 1.86}, "birefringence_at_long_wavelengths": 0.187, "birefringence_at_589_nm": 0.205, "abbe_number": 31, "onset_of_direct_absorption_at_1_per_μm_eV": 4.06, "onset_above_band_gap_eV": 0.18, "onset_of_direct_absorption_at_10_per_μm_eV": 5.06, "direct_absorption_at_589_nm_per_μm": 0, "efficiency_of_an_ideal_solar_cell_0.5_μm_thick_by_direct_absorption_percent": 0.0}, "ground_state": {"method": "r²SCAN", "program": "dft", "energy_above_hull_meV_per_atom": 82, "magnetic_order": "ferromagnetic", "kind_of_order_is_decided_in_this_method": false}, "notes_on_the_results": {"notes": ["Every transition is moved up by 1.87 eV, which makes the least direct gap 3.97 eV, as in HSE06. The band gap in HSE06 is 3.88 eV, and without phonons nothing is absorbed between the two.", "The transition across r²SCAN's least direct gap, at M, is forbidden or nearly so: its Kane energy 2|p|²/m is under 0.01 eV. The first transition at that point whose mean Kane energy is 1 eV or more lies 2.34 eV higher.", "Some polarisation reaches 1 per μm at 3.98 eV, but from 4.12 to 4.94 eV none does, and only at 4.95 eV do they all. By axis, it is first reached at 4.95 eV across c and 3.98 eV along c. In between, the strongest absorption falls back to 0.00 per μm, at 4.26 eV.", "Up to 11 eV, the mean ε₂, smoothed by 0.1 eV, has peaks of 3.2 at 6.6 eV, 5.6 at 8.3 eV and 3.0 at 9.4 eV.", "A weaker band lies below the main absorption, and the onset at 1 per μm may be either's.", "The remaining notes are on the crystal's structure and ground state.", "The magnetic order is undecided, since the lowest states are too close to rank with confidence."]}, "run_times": {"this_property": ["HSE06 single point, 2 runs (18 atoms, 32 k-points, spin-polarised): 75 to 95 s each on 16 vCPUs (Intel Xeon).", "PBEsol+U single point, 2 runs (18 atoms, 12 k-points, spin-polarised): 12 s each on 4 vCPUs (Intel Xeon).", "PBEsol+U search for the lowest filling of the orbitals (18 atoms, 12 k-points, spin-polarised, light settings): 2.0 min on 4 vCPUs (Intel Xeon).", "r²SCAN single point with independent-particle optics, 2 runs (18 atoms, 196 k-points, spin-polarised): 36 s (1 k-point for the optics, 71 empty bands) and 9.7 min (103 empty bands, k·p interpolation between the k-points) on 16 vCPUs (Intel Xeon).", "Together these used 3.7 vCPU-hours."]}}